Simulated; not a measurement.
{"formula": "NiInZrS3", "space_group": "P-1", "property": "band gap", "method": {"name": "HSE06, without phonons or spin–orbit coupling", "program": "dft", "known_error": "In our tests on 44 magnetic insulators of 3d metals, HSE06 missed the measured gap, mostly an edge of absorption, by 0.7 eV on average, and was usually too wide."}, "notes": ["The least direct gap is taken within one spin.", "HSE06's band edges were sought on its k-mesh, at points where the ground state's bands lie at or near their edges, and where its own levels pointed to a narrower gap. So a place that symmetry doesn't fix is usually taken from those bands, and is only rough.", "HSE06 can open a false gap in a magnetic chalcogenide, pnictide or intermetallic compound of V, Cr, Fe, Co or Ni that is really a metal, or make a real gap far too wide: in one of our tests three times the measured one.", "HSE06 with spin–orbit coupling isn't set up here for magnets.", "Spin–orbit coupling, which is left out, may change this gap.", "Coordinates of k are in the reciprocal axes of the conventional cell.", "The remaining notes are on the crystal's structure and ground state.", "r²SCAN can give a metal moments that are too large, or that the real one lacks, and can choose the wrong order."], "caution": "The crystal's structure or ground state is in some doubt; see the notes after the results.", "structure": {"cell": {"a": 7.242, "b": 7.289, "c": 9.79, "alpha": 90.02, "beta": 90.28, "gamma": 104.77}, "sites": [["Ni", "2i", 0.0744, 0.0073, 0.251], ["Ni", "2i", 0.0743, 0.5294, 0.2498], ["In", "2i", 0.4707, 0.1173, 0.79], ["In", "2i", 0.4932, 0.6312, 0.7128], ["Zr", "2i", 0.0005, 0.2485, 0.5063], ["Zr", "2i", 0.0015, 0.2532, 0.9951], ["S", "2i", 0.1053, 0.777, 0.7502], ["S", "2i", 0.1304, 0.2835, 0.7508], ["S", "2i", 0.2494, 0.0636, 0.4452], ["S", "2i", 0.25, 0.0602, 0.0565], ["S", "2i", 0.25, 0.5623, 0.4441], ["S", "2i", 0.2498, 0.5658, 0.0575]], "relaxed_in": "r²SCAN", "starting_structure": "a calculated one from the Open Quantum Materials Database"}, "values": {"band_gap_eV": 0.76, "gap_type": "between opposite spins", "valence_top_at": "zone-boundary point k = (0.5, 0, 0)", "conduction_bottom_at": "near k = (−0.01, 0.01, 0.33)", "least_direct_gap_eV": 1.0, "least_direct_gap_at": "Γ", "band_gap_with_spin_orbit_eV": null, "sizes_of_the_largest_moments_within_atomic_spheres_μB": {"Ni": 0.91}}, "ground_state": {"method": "r²SCAN", "program": "dft", "energy_above_hull_meV_per_atom": 80, "band_gap_eV": 0.0, "magnetic_order": "ferromagnetic", "kind_of_order_is_decided_in_this_method": false}, "notes_on_the_results": {"notes": ["The valence top is in the majority spin, and the conduction bottom in the other.", "The structure was relaxed as a metal's, since r²SCAN leaves it no gap.", "The remaining notes are on the crystal's structure and ground state.", "The crystal's relaxation began in space group Cmcm with 12 atoms in the primitive cell, and didn't keep that symmetry.", "The magnetic order is undecided, since the lowest states are too close to rank with confidence.", "The ground state's bands, in r²SCAN, touch or overlap only slightly, and that functional can close a real gap."]}, "run_times": {"this_property": ["HSE06 single point with band energies, 3 runs (24 atoms, 32 k-points, spin-polarised): from 92 s to 3.1 min (both of those: bands at 15 k-points) on 32 vCPUs (AMD EPYC), summing to 6.8 min.", "PBEsol+U single point, 2 runs (24 atoms, 8 k-points, spin-polarised): 26 to 43 s each on 4 vCPUs (Intel Xeon).", "PBEsol+U search for the lowest filling of the orbitals (24 atoms, 8 k-points, spin-polarised, light settings): 3.3 min on 4 vCPUs (Intel Xeon).", "Together these used 4.0 vCPU-hours."]}}